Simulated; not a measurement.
{"formula": "Rb4Mn3F10", "space_group": "I4/mmm", "property": "relaxed structure and formation energy", "method": {"name": "r²SCAN+U (U = 1.7 eV on Mn)", "program": "dft", "known_error": "On oxides and halides with a U in our tests, it missed measured formation enthalpies by 0.03 eV per atom and volumes by 1% on average. Its competing phases and elements may have used any of our builds. Put on one zero, their energies agreed within 0.13 meV per atom in nine of ten, but about one magnetic run in fifty ended in another state."}, "notes": ["A learned potential took the relaxation's first steps, and DFT finished it. No distortion of lower symmetry was looked for, except any that an order of spins or orbitals brings, so the crystal may be unstable against one.", "The hull is built from a list of measured and predicted phases of these elements, in the same method. Most of those were relaxed by a learned potential and then loosely by DFT, which in a few left the potential's cell as it was.", "The energies of the metals with a U, and of O₂, F₂ and Cl₂, each have a shift that is fitted to measured formation enthalpies.", "In our tests on fluorides of Cr and Co, the method favoured the metal's higher valence by about 0.2 eV per metal atom, which bears on the energy above the hull.", "A label such as Rb1 counts that element's sites, in the structure's order.", "The formation energy is relative to bcc Rb, Mn's fitted energy and F₂'s fitted energy.", "Our list of phases has no other structure of this formula, so none was compared.", "Its gap is called direct or indirect in the zone of the magnetic cell, which is twice as large as the crystal's primitive cell and folds its bands.", "In our tests on five chlorides and bromides, the gap in r²SCAN with a U was up to 1.5 eV too narrow. We have tested no fluoride, whose gap may be several eV too narrow.", "r²SCAN+U can choose the wrong magnetic order, or give one to a crystal that really has none."], "values": {"formation_energy_eV_per_atom": -3.028, "energy_above_hull_meV_per_atom": 0, "band_gap_eV": 4.17, "gap_is_direct": false, "least_direct_gap_eV": 4.27, "density_g_per_cm3": 4.17, "volume_Å3_per_atom": 16.3, "magnetic_order": "antiferromagnetic", "kind_of_order_is_decided_in_this_method": true, "net_moment_μB_per_formula_unit": 0.0, "dimensions_of_bonding": 3, "is_polar": false, "nearest_neighbours_Å": {"Mn–F": 2.1, "Rb–F": 2.78}, "neighbours": {"Rb1": "9 F (1 at 2.78, 4 at 2.93 and 4 at 3.00 Å)", "Rb2": "12 F (4 at 2.99 and 8 at 3.00 Å) [RbF₁₂ cuboctahedron]", "Mn1 and Mn2": "6 F at 2.10 to 2.13 Å [MnF₆ octahedron]", "F1, F2 and F4": "2 Mn at 2.12 to 2.13 Å (179 to 180° apart) and 4 Rb at 2.93 to 3.00 Å", "F3": "1 Mn at 2.10 Å and 5 Rb (1 at 2.78 and 4 at 3.00 Å)"}, "shortest_distances_of_other_pairs_Å": {"Rb–Mn": 3.6}, "lowest_mixture_of_other_formulas": [{"formula": "Rb3Mn2F7", "space_group": "I4/mmm", "share_of_atoms": 0.706, "formation_energy_eV_per_atom": -3.022, "structure_is_by_analogy": true}, {"formula": "RbMnF3", "space_group": "Pm-3m", "share_of_atoms": 0.294, "formation_energy_eV_per_atom": -3.043, "structure_is_from": "the Materials Project"}], "energy_above_that_mixture_meV_per_atom": 0}, "structure": {"cell": {"a": 4.243, "c": 30.788}, "sites": [["Rb", "4e", 0, 0, 0.2969], ["Rb", "4e", 0, 0, 0.4315], ["Mn", "2a", 0, 0, 0], ["Mn", "4e", 0, 0, 0.1383], ["F", "4c", 0, 0.5, 0], ["F", "4e", 0, 0, 0.069], ["F", "4e", 0, 0, 0.2065], ["F", "8g", 0, 0.5, 0.1374]], "relaxed_in": "r²SCAN+U (U = 1.7 eV on Mn)", "before_relaxation": {"source": "a calculated one from the Alexandria database", "space_group": "I4/mmm", "cell": {"a": 4.309, "c": 31.269}, "sites": [["Rb", "4e", 0, 0, 0.2966], ["Rb", "4e", 0, 0, 0.4314], ["Mn", "2a", 0, 0, 0], ["Mn", "4e", 0, 0, 0.1383], ["F", "4c", 0, 0.5, 0], ["F", "4e", 0, 0, 0.069], ["F", "4e", 0, 0, 0.2065], ["F", "8g", 0, 0.5, 0.1376]]}}, "notes_on_the_results": {"notes": ["Through its 6 F, Mn1 shares corners with 6 Mn (Mn–F–Mn 180°). Through its 6 F, Mn2 shares corners with 5 Mn (Mn–F–Mn 179 to 180°). That count leaves out Rb.", "The relaxed crystal is itself among the listed phases, one from Alexandria.", "Occupations of the d shells' natural orbitals, out of 1 for each spin, with U = 1.7 eV on Mn: Mn1, majority 1.00 × 3, 0.99 × 2 and minority 0.07 × 2, 0.03 × 3; Mn2, majority 1.00 × 3, 0.99 × 2 and minority 0.08, 0.07, 0.03 × 3."]}, "run_times": {"relaxation_and_ground_state": ["The learned potential PET-OMat, first guess at the structure, which DFT may not use (17 atoms): 9 s on 4 vCPUs (AMD EPYC).", "r²SCAN+U single point, 5 runs (spin-polarised): from 9 s (17 atoms, 49 k-points) to 54 s (34 atoms, 80 k-points) on 4 vCPUs, summing to 2.5 min.", "r²SCAN+U single point, 4 runs (34 atoms, spin-polarised, light settings): from 6 s (32 k-points) to 13 s (36 k-points) on 16 vCPUs, summing to 34 s.", "r²SCAN+U relaxation (17 atoms, 49 k-points, spin-polarised, 6 steps): 16 s on 4 vCPUs (AMD EPYC 9R45).", "r²SCAN+U single point, 3 runs (17 atoms, 49 k-points, spin-polarised, light settings): 13 to 18 s each on 4 vCPUs (Intel Xeon), summing to 45 s.", "r²SCAN+U single point, 2 runs (34 atoms, 32 k-points, spin-polarised, light settings): 12 s each on 16 vCPUs (Intel Xeon).", "r²SCAN+U single point with band energies, 2 runs (34 atoms, 80 k-points, spin-polarised): 2.9 min (bands at 33 k-points) and 4.7 min (bands at 40 k-points) on 4 vCPUs (Intel Xeon).", "Together these used 60 vCPU-minutes."]}}